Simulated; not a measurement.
{"formula": "LaMn2Si", "space_group": "R3m", "property": "Bader charges", "method": {"name": "r²SCAN, with Bader's analysis of the density", "program": "our DFT code", "known_error": "In our tests on over 100 crystals, our DFT code's and VASP's mean charges of an element differed by 0.01 e in the median, and by about 0.3 e at most, in perchlorates, where our DFT code's match a calculation with all the electrons."}, "notes": ["Sites are numbered by element in the order of the structure's list, and are given only where an element's atoms differ by 0.05 e or more.", "A Bader charge is not an oxidation state: in a salt it's usually smaller, and in an alloy it also counts how the atoms share the space.", "Our own script averages the atoms' charges, and gives any maximum of the density on a bond between two like atoms of a non-metal or metalloid to those atoms.", "Electrons between the atoms, as in an electride, count as an atom's unless the density has a maximum there.", "The remaining notes are on the crystal's structure and ground state.", "r²SCAN can give a metal moments that are too large, or that the real one lacks, and can choose the wrong order.", "r²SCAN's large moments on Mn made several metals' volumes over 5% too large in our tests."], "values": {"mean_charges_e": {"La": 1.39, "Mn": -0.08, "Si": -1.24}, "charges_of_unlike_sites_e": {"Mn1": -0.15, "Mn2": -0.01}, "mean_basin_volumes_Å3": {"La": 24.4, "Mn": 17.5, "Si": 23.6}}, "structure": {"cell": {"a": 4.187, "c": 16.424}, "sites": [["La", "3a", 0, 0, 0], ["Mn", "3a", 0, 0, 0.1975], ["Mn", "3a", 0, 0, 0.5046], ["Si", "3a", 0, 0, 0.7932]], "relaxed_in": "r²SCAN", "starting_structure": "a calculated one from the Alexandria database"}, "ground_state": {"method": "r²SCAN", "program": "our DFT code", "energy_above_hull_meV_per_atom": 63, "magnetic_order": "antiferromagnetic"}, "run_times": {"this_property": ["Our DFT code, r²SCAN single point with Bader charges (8 atoms, 675 k-points, spin-polarised): 19 s on 16 vCPUs (AMD EPYC)."]}}